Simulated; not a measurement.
{"step": "SiH3CH3* → CH3* + SiH3*", "covered_by": "(Cp)*, 7 in the cell, or 3.9 a nm²", "abbreviations": {"Cp": "cyclopentadienyl, C5H5"}, "face": "C54-TiSi₂(111)", "about": "Part of a network of reactions for the thermal atomic layer deposition of TiSi2 on itself. The slab was cut from the crystal at rev-vdW-DF2's lattice (a = 4.805, b = 8.267, c = 8.541 Å), and is 6.9 Å thick, with its lowest 42% of atoms held and Si outermost. In rev-vdW-DF2 it had the lowest surface energy of 26 endings of 9 low-index faces that aren't polar, each in its smallest cell, at chemical potentials midway between those of the film's equilibria with its two neighbouring solids. In rev-vdW-DF2's tests of this slab with Cl, CO and an adatom, a finer k-mesh than the energies' moved an energy of adsorption by up to 0.01 eV (1.1%), a wider cell (where the site was the same) by 0.006 eV (0.5%), and more held layers by 0.04 eV (3.5%), where the percentages are of those energies' mean size. The film is taken to be this form of the crystal, though it may grow in another, or be amorphous.", "method": "Plane-wave PAW DFT in our DFT code. rev-vdW-DF2 made the structures and vibrations, from starts that learned potentials proposed, and r²SCAN+rVV10, optB88-vdW and RPBE are single points on those structures. optB88-vdW is close kin to rev-vdW-DF2, so their agreement shows little. RPBE has no dispersion, so it binds large fragments too weakly, to the slab and to each other. A star marks what is adsorbed. Energies are electronic, with no zero-point energy unless they say so. PET-MAD ran with D3 dispersion. The slab is Ti32Si64, with its lowest 40 atoms held, in a cell of 1.82 nm² by 25 Å, with a dipole correction. Its k-mesh is 2×2 shifted for structures and 2×2 shifted for energies, which are extrapolated from a Gaussian smearing of 0.2 eV. Each energy had a search for lower electronic states. rev-vdW-DF2's also tested for a magnet, and the other methods have spin only where it found one. In a bond or a structure the slab's atoms are marked (s) and the layer's (l), and z is from the slab's highest atom under the layer alone. Atoms count as bonded within 1.22 times the sum of their covalent radii plus 0.1 Å, and hollows of different stacking aren't told apart. Wavenumbers are with the slab held still, so by the reduced mass the stretch of a bond to one of its atoms is too low, by up to about half where that atom is much the lighter. The layer is held still too, so the stretch of a heavy atom's bond to one of its light atoms can be several times too low. The layer's copies are spectators, and whatever the equation names is added to them. Every structure has that same count, which stay whole on the slab but are arranged anew, and its energy is taken against the layer alone, as its own search arranged it, which needn't be the lowest way. What is added can squeeze the spectators into the rest of a small cell, which can cost more than on a wide face at this coverage. Only a metal atom that is added, bare or in a complex, may bond to spectators, and not if one of its ligands is their like. Any other bond to one counts as another species, and so as another step. Whether such a layer would form, or last at a process's temperature, isn't tested here. Each reactant and product is at its lowest found, in a cell of its own with the whole layer. But SiH3CH3* was sought by landing the free molecule, so a lower form may lie behind a barrier. A path may pass through such a form, and the values still count from the given one.", "the_layer_alone_in_rev-vdW-DF2": {"copies_by_their_bonds": {"C to 1 Si": 6, "C to 1 Si and 1 Ti; H to 1 Ti": 1}}, "search": "The learned potential PET-MAD began 18 scans and 40 guesses with the bonds half made, tried tops in 64 further arrangements of the spectators, and refined the lowest. DFT tried 2 of its lowest paths, and a lower one may exist. Moves between sites, of the spectators too, are taken to be faster than the step.", "known_errors": ["Against 15 barriers of small molecules on Ru, Rh, Ir and NiAl, derived from measurements (three are those of functionals that match molecular beams, one of them RPBE), the mean absolute error was 0.41 eV (46% of the mean size) in rev-vdW-DF2, 0.50 (55%) in r²SCAN+rVV10, 0.35 (39%) in optB88-vdW and 0.16 (18%) in RPBE. On average rev-vdW-DF2 put the 7 from the gas 0.56 eV (77%) too low, the 5 splittings on the surface 0.29 eV (31%) too low and the 3 recombinations 0.28 eV (22%) too high. In rev-vdW-DF2, 29 differences between them of over 0.2 eV (0.87 on average) were 58% off, and 86% had the right sign. So rev-vdW-DF2 missed our pass mark (0.2 eV and 25%, with differences under 50% off and 85% right in sign). RPBE met it. Trends between faces are barely tested. No measured case had a halogen, a precursor or a large ligand, or was on Mo or a silicide.", "That check is of clean faces. Among spectators only two values were checked, water's binding among O on Ru and CO's barrier to burning among O on Rh (with 0.44 of a layer, against the measured 0.5), and the mean absolute error was 0.18 eV (20% of the mean size) in rev-vdW-DF2, 0.33 (37%) in r²SCAN+rVV10, 0.18 (21%) in optB88-vdW and 0.27 (30%) in RPBE. These are too few for a pass.", "A lower arrangement may exist. A fragment that is no step's reactant has seldom had such a start.", "Of 161 random states and tops on covered faces, a search twice as long from another seed found one lower by over 0.1 eV for 29 (18%), by 1.12 eV at most, and only a higher one for 25. It found one for 1 of the 2 that had none.", "In 14 random cases with no spin in the narrower cells, VASP's r²SCAN+rVV10 gave the saddles' heights over their two ends within 0.008 eV of this program's on average (1.0% of their mean size), and 0.04 eV at worst."], "outcome": "The top is a saddle that was converged on DFT's forces, with a negative curvature along its mode. DFT relaxations from its two sides gave the structures before and after it. Those could stop at 0.05 eV/Å, so either may be a shelf and no true minimum. It's the highest point of a path of several stages, not all of which DFT followed.", "top_above_the_reactants_eV": {"covered": {"rev-vdW-DF2": 1.41, "r²SCAN+rVV10": 1.52, "optB88-vdW": 1.56, "RPBE": 1.97, "range": "0.56 eV, 35% of their mean size (0.15 eV without RPBE)"}, "clean": {"rev-vdW-DF2": 0.81, "r²SCAN+rVV10": 0.81, "optB88-vdW": 0.89, "RPBE": 0.86}}, "top_above_the_free_molecule_eV": {"covered": {"rev-vdW-DF2": 1.08, "r²SCAN+rVV10": 1.2, "optB88-vdW": 1.13, "RPBE": 2.13, "range": "1.05 eV, 76% of their mean size (0.12 eV without RPBE)", "signs": "agree"}, "clean": {"rev-vdW-DF2": 0.38, "r²SCAN+rVV10": 0.36, "optB88-vdW": 0.47, "RPBE": 1.05}}, "top_above_the_products_eV": {"covered": {"rev-vdW-DF2": 1.18, "r²SCAN+rVV10": 1.31, "optB88-vdW": 1.13, "RPBE": 1.16, "range": "0.18 eV, 15% of their mean size (0.18 eV without RPBE)"}, "clean": {"rev-vdW-DF2": 0.74, "r²SCAN+rVV10": 0.78, "optB88-vdW": 0.76, "RPBE": 0.7}}, "reaction_energy_eV": {"covered": {"rev-vdW-DF2": 0.23, "r²SCAN+rVV10": 0.21, "optB88-vdW": 0.43, "RPBE": 0.8, "range": "0.59 eV, 141% of their mean size (0.22 eV without RPBE)", "signs": "agree"}, "clean": {"rev-vdW-DF2": 0.06, "r²SCAN+rVV10": 0.03, "optB88-vdW": 0.14, "RPBE": 0.16}}, "rise_of_the_top_from_the_clean_face_eV": {"rev-vdW-DF2": 0.71, "r²SCAN+rVV10": 0.84, "optB88-vdW": 0.66, "RPBE": 1.08, "range": "0.42 eV, 51% of their mean size (0.18 eV without RPBE)", "signs": "agree"}, "rates": {"about": "By transition-state theory, at kT/h over the highest in free energy of the top and the two sides, with no tunnelling, diffusion or count of equivalent paths. Where two fragments meet, a constant is per site, and is to be multiplied by both coverages. The adsorbate's atoms vibrate harmonically on a rigid slab, with imaginary modes and those under 50 cm⁻¹ raised to that, which understates the entropy of what is loosely bound. They leave out the layer's own vibrations and the entropy of its arrangements.", "°C": [200, 300, 400], "forward": {"rev-vdW-DF2_zero_point_change_to_the_top_eV": -0.05, "rev-vdW-DF2_prefactor_over_the_top_at_300_°C_per_s": "9.0e+09", "log10_rate_constant_per_s": {"rev-vdW-DF2": [-4.5, -2.0, -0.3], "r²SCAN+rVV10": [-5.6, -3.0, -1.1], "optB88-vdW": [-6.1, -3.3, -1.4], "RPBE": [-10.4, -6.9, -4.5], "range": [5.9, 4.9, 4.2], "range_without_RPBE": [1.6, 1.3, 1.1]}}, "backward": {"rev-vdW-DF2_zero_point_change_to_the_top_eV": 0.0, "rev-vdW-DF2_prefactor_over_the_top_at_300_°C_per_s": "3.0e+12", "log10_rate_constant_per_s": {"rev-vdW-DF2": [-0.1, 2.1, 3.7], "r²SCAN+rVV10": [-1.5, 0.9, 2.6], "optB88-vdW": [0.4, 2.5, 4.0], "RPBE": [0.0, 2.2, 3.7], "range": [1.9, 1.6, 1.4], "range_without_RPBE": [1.9, 1.6, 1.4]}}, "from_the_gas": {"about": "Of an ideal gas that is trapped at every collision, and then either leaves or takes this step, on 15 sites a nm². It assumes a free way to where the path begins, which may be a ready hole in the layer, so the real chance may be orders of magnitude lower.", "collisions_per_site_and_s_at_10_Pa": [12000.0, 11000.0, 10000.0], "log10_chance_per_collision_if_the_way_in_is_free": {"rev-vdW-DF2": [-16.6, -14.5, -13.1], "r²SCAN+rVV10": [-17.9, -15.6, -13.9], "optB88-vdW": [-17.1, -14.9, -13.4], "RPBE": [-27.8, -23.8, -20.9], "range": [11.2, 9.3, 7.8], "range_without_RPBE": [1.3, 1.1, 0.8]}}}, "in_rev-vdW-DF2": {"apart": {"SiH3CH3*": "it lies clear of the slab", "CH3*": "C to 1 Si", "SiH3*": "Si to 1 Si and 2 Ti; H to 1 Ti (×2)"}, "along_the_path": {"before": {"eV_against_the_top_on_the_structures_mesh": -0.62, "parting_C1–Si5_Å": 1.89, "bonded": "Si to 2 Si and 2 Ti; H to 1 Ti (×2)"}, "top": {"eV_against_the_top_on_the_structures_mesh": 0.0, "parting_C1–Si5_Å": 2.13, "bonded": "C to 1 Si; Si to 2 Si and 2 Ti; H to 1 Ti (×2)"}, "after": {"eV_against_the_top_on_the_structures_mesh": -0.75, "parting_C1–Si5_Å": 3.19, "bonded": "C to 1 Si and 1 Ti; Si to 2 Si and 2 Ti; H to 1 Ti; H to 1 Si and 1 Ti"}}, "at_the_top": {"bonds_to_the_slab_Å": {"C1–Si(s)": [2.18], "Si5–Si(s)": [2.46, 2.61], "Si5–Ti(s)": [2.49, 2.71], "H6–Ti(s)": [1.82], "H8–Ti(s)": [1.88]}, "own_bonds_Å": {"C1–H2": 1.1, "C1–H3": 1.1, "C1–H4": 1.1, "C1–Si5": 2.13, "Si5–H6": 1.71, "Si5–H7": 1.49, "Si5–H8": 1.64}, "bader_charge_e": -0.76, "bader_charges_e": {"C1": -0.8, "H2": 0.06, "H3": 0.07, "H4": 0.06, "Si5": 1.6, "H6": -0.53, "H7": -0.6, "H8": -0.62}, "work_function_eV": {"the_layer_alone": 4.25, "with_it": 4.24}, "wavenumbers_cm-1": "217i 183 198 222 260 320 421 584 606 677 681 699 748 1048 1193 1207 1356 1363 1408 1433 2158 2907 2944 3035", "to_the_nearest_spectators_Å": ["H2–C(l) 2.29", "H7–C(l) 2.42", "H3–C(l) 2.46"], "structure_Å": "C1 0.00 0.00 1.43; H2 -0.80 0.65 1.82; H3 0.88 0.67 1.40; H4 0.28 -0.75 2.20; Si5 -1.33 -1.41 0.56; H6 -0.10 -2.58 0.58; H7 -2.02 -1.62 1.86; H8 -2.38 -0.24 0.06; Si(s) 0.37 -0.16 -0.70; Ti(s) -2.18 -0.38 -1.80; Ti(s) -0.22 -2.72 -1.23; Si(s) -2.52 -3.65 -0.05; C(l) -1.89 2.42 2.76; C(l) -2.15 -3.79 2.93; C(l) 2.82 2.10 1.87"}}, "notes": ["SiH3CH3* is bound differently on the clean face (Si to 1 Ti; H to 1 Ti), so the two faces' values are of unlike states.", "Some of the clean face's values are from a cell of another width.", "In RPBE the reactant lies above the free molecule at this structure, so barriers and rates from that state mean little there."], "notes_on_the_results": {"doubts": ["SiH3*, with the layer, moves an atom of the slab by about 1.3 Å, so it doesn't simply lie on the face as that was cut.", "The top, with the layer, moves an atom of the slab by about 1.47 Å, so it doesn't simply lie on the face as that was cut."]}, "run_times": ["a search for a fragment's layers with the learned potential PET-MAD (216 atoms): 9,488 s on 16 vCPUs (AMD EPYC).", "anneals by molecular dynamics, and relaxations with a learned potential, and not DFT (166 atoms): 108 s on one shared H100.", "relaxations with a learned potential, and not DFT (166 atoms): 3 s on one shared H100.", "rev-vdW-DF2 relaxation of a slab in our DFT code, 5 runs (166 atoms): 396 to 634 s each on 16 vCPUs (AMD EPYC).", "rev-vdW-DF2 single point on a slab in our DFT code, with a search for lower electronic states, 5 runs (166 to 174 atoms): 70 to 496 s each on 16 vCPUs (AMD EPYC, Intel Xeon).", "a search for a fragment's poses with the learned potential PET-MAD (104 atoms): 264 s on 16 vCPUs (AMD EPYC).", "a search for a step's saddles with the learned potential PET-MAD, 2 runs (104 to 174 atoms): 2,331 to 4,457 s each on 16 vCPUs (AMD EPYC, Intel Xeon).", "a search for a fragment's poses among spectators with the learned potential PET-MAD (174 atoms): 1,653 s on 16 vCPUs (AMD EPYC).", "rev-vdW-DF2 search for a saddle and its ends in our DFT code, with the learned potential PET-MAD choosing the steps (174 atoms): 1,289 s on 16 vCPUs (Intel Xeon).", "r²SCAN+rVV10 single point on a slab in our DFT code, with a search for lower electronic states, 3 runs (166 to 174 atoms): 147 to 339 s each on 16 vCPUs (AMD EPYC, Intel Xeon).", "optB88-vdW single point on a slab in our DFT code, with a search for lower electronic states, 3 runs (166 to 174 atoms): 44 to 198 s each on 16 vCPUs (AMD EPYC, Intel Xeon).", "RPBE single point on a slab in our DFT code, with a search for lower electronic states, 3 runs (166 to 174 atoms): 28 to 124 s each on 16 vCPUs (AMD EPYC, Intel Xeon).", "rev-vdW-DF2 force constants of an adsorbate by finite differences in our DFT code, 2 runs (174 atoms): 772 to 896 s each on 16 vCPUs (Intel Xeon)."]}